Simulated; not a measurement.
{"formula": "Pt2In2Ga", "space_group": "Immm", "property": "relaxed structure and formation energy", "method": {"name": "r²SCAN", "program": "our DFT code", "known_error": "On alloys and other crystals with few anions or none in our tests, it missed measured formation enthalpies by 0.05 eV per atom and volumes by 1.5% on average. Its competing phases and elements may have used any of our builds. Put on one zero, their energies agreed within 0.13 meV per atom in nine of ten, but about one magnetic run in fifty ended in another state."}, "notes": ["A learned potential took the relaxation's first steps, and DFT finished it. No distortion of lower symmetry was looked for, except any that an order of spins or orbitals brings, so the crystal may be unstable against one.", "The values with spin–orbit coupling rest on a further run, with no atom moved. All the others leave it out. In our tests on six compounds, our DFT code and VASP differed by 0.01 eV per atom on average in the coupling's effect on the formation energy.", "The hull is built from a list of measured and predicted phases of these elements, in the same method. Most of those were relaxed by a learned potential and then loosely by DFT, which in a few left the potential's cell as it was.", "In our tests the cohesive energies of 22 transition metals missed by 0.4 eV per atom on average, and a compound carries its elements' errors in proportion.", "The states at the Fermi level are averaged over about 0.1 eV.", "The formation energy is relative to fcc Pt, tetragonal In and α-Ga.", "Our list of phases has no other structure of this formula, so none was compared."], "values": {"formation_energy_eV_per_atom": -0.553, "energy_above_hull_meV_per_atom": 95, "cohesive_energy_eV_per_atom": 4.35, "band_gap_eV": 0.0, "states_at_fermi_level_per_eV_per_atom": 0.27, "unenhanced_sommerfeld_coefficient_mJ_per_K2_per_mol_of_atoms": 0.64, "density_g_per_cm3": 12.27, "volume_Å3_per_atom": 18.67, "magnetic_order": "none", "formation_energy_with_spin_orbit_eV_per_atom": -0.527, "band_gap_with_spin_orbit_eV": 0.0, "states_at_fermi_level_with_spin_orbit_per_eV_per_atom": 0.27, "dimensions_of_bonding": 3, "is_polar": false, "nearest_neighbours_Å": {"Pt–Ga": 2.5, "Pt–In": 2.88}, "neighbours": {"Pt": "2 Ga at 2.50 Å, 2 Pt at 2.70 and 2.80 Å and 6 In (2 at 2.88 and 4 at 2.93 Å)", "In": "6 Pt (2 at 2.88 and 4 at 2.93 Å), 4 Ga (2 at 3.18 and 2 at 3.26 Å) and 5 In (1 at 3.18 and 4 at 3.56 Å)", "Ga": "4 Pt at 2.50 Å and 8 In (4 at 3.18 and 4 at 3.26 Å) [distorted icosahedron]"}, "lowest_mixture_of_other_formulas": [{"formula": "PtIn2", "space_group": "Fm-3m", "share_of_atoms": 0.6, "formation_energy_eV_per_atom": -0.608, "structure_is_from": "the Materials Project"}, {"formula": "PtGa", "space_group": "P6_3/mmc", "share_of_atoms": 0.4, "formation_energy_eV_per_atom": -0.708, "structure_is_from": "Alexandria"}], "energy_above_that_mixture_meV_per_atom": 95}, "structure": {"cell": {"a": 4.129, "b": 5.499, "c": 8.222}, "sites": [["Pt", "4g", 0, 0.2549, 0], ["In", "4i", 0, 0, 0.3065], ["Ga", "2b", 0, 0.5, 0.5]], "relaxed_in": "r²SCAN", "before_relaxation": {"source": "a calculated one from the Alexandria database", "space_group": "Immm", "cell": {"a": 4.182, "b": 5.55, "c": 8.285}, "sites": [["Pt", "4g", 0, 0.2553, 0], ["In", "4i", 0, 0, 0.306], ["Ga", "2b", 0, 0.5, 0.5]]}}, "notes_on_the_results": {"notes": ["No lower state came from starting with parallel spins."]}, "run_times": {"relaxation_and_ground_state": ["The learned potential PET-MAD, first guess at the structure, which DFT may not use (5 atoms): 13 s on 4 vCPUs (AMD EPYC).", "Our DFT code, r²SCAN single point, 5 runs (5 atoms): from 6 s (432 k-points, light settings) to 22 s (432 k-points, spin-polarised, light settings) on 4 vCPUs (Intel Xeon), summing to 61 s.", "Our DFT code, r²SCAN relaxation (5 atoms, 576 k-points, 5 steps): 18 s on 4 vCPUs (Intel Xeon).", "Our DFT code, r²SCAN single point with band energies (5 atoms, 576 k-points, bands at 331 k-points): 23 s on 4 vCPUs (Intel Xeon).", "Our DFT code, r²SCAN single point with density of states (5 atoms, 7×7×7 k-mesh, 14×14×14 k-mesh for the density of states): 26 s on 4 vCPUs (Intel Xeon).", "Our DFT code, r²SCAN+SOC single point with density of states (5 atoms, 7×7×7 k-mesh, 14×14×14 k-mesh for the density of states): 33 s on 16 vCPUs (Intel Xeon).", "Together these used 18 vCPU-minutes."]}}